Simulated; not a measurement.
{"formula": "PtZnSn", "space_group": "F-43m", "property": "plasma frequency and Fermi velocity", "method": {"name": "r²SCAN", "program": "The DFT code and BoltzTraP2 26.3.1", "known_error": "In our tests on 28 metals, its plasma frequencies missed the measured ones by 13% in the median and were mostly too high, most of all in the magnets Fe and FeSn, at 1.7 and 2.6 times the measured."}, "notes": ["BoltzTraP2 interpolated the bands from 120 irreducible k-points. The sums over the Fermi surface are at 300 K, without spin–orbit coupling. The plasma frequency is Drude's, unscreened. All electrons are taken to have one mean free path λ, which isn't calculated. Correlations that make electrons heavier are left out."], "values": {"plasma_frequency_eV": 8.15, "rms_fermi_velocity_1e5_m_per_s": 11.7, "resistivity_times_mean_free_path_1e-16_ohm_m2": 8.8}, "structure": {"cell": {"a": 6.164}, "sites": [["Pt", "4a", 0, 0, 0], ["Zn", "4c", 0.25, 0.25, 0.25], ["Sn", "4d", 0.75, 0.75, 0.75]], "relaxed_in": "r²SCAN", "starting_structure": "a calculated one from the Open Quantum Materials Database"}, "ground_state": {"method": "r²SCAN", "program": "dft", "energy_above_hull_meV_per_atom": 8, "magnetic_order": "none"}, "notes_on_the_results": {"notes": ["On their own k-mesh, these sums have 0.36 states per eV and atom at the Fermi level."]}, "run_times": {"this_property": ["r²SCAN single point with band energies, 3 runs (3 atoms, 9×9×9 k-mesh): from 7 s (bands at 56 k-points) to 14 s (bands at 320 k-points) on 4 vCPUs (AMD EPYC), summing to 28 s.", "BoltzTraP2, band interpolation and Boltzmann transport, 2 runs (3 atoms, 3 bands): 7 s (56 irreducible k-points) and 8 s (120 irreducible k-points) on 4 vCPUs (AMD EPYC).", "Together these used 2.9 vCPU-minutes."]}}